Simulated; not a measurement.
{"formula": "PaCo2Ir", "space_group": "P4/mmm", "property": "relaxed structure and formation energy", "method": {"name": "r²SCAN", "program": "dft", "known_error": "On compounds of Pa to Cm in our tests, with or without rVV10, it missed over 50 measured formation enthalpies by 0.07 to 0.08 eV per atom and 147 volumes by 2.2% on average. Its competing phases and elements may have used any of our builds. Put on one zero, their energies agreed within 0.13 meV per atom in nine of ten, but about one magnetic run in fifty ended in another state."}, "notes": ["A learned potential took the relaxation's first steps, and DFT finished it. No distortion of lower symmetry was looked for, except any that an order of spins or orbitals brings, so the crystal may be unstable against one.", "The values with spin–orbit coupling rest on a further run, with no atom moved and the spins started along c. All the others leave it out. With Pa to Cm we haven't tested the coupling's effect on the formation energy against measurement, and it can differ much between functionals and between programs.", "The hull is built from a list of measured and predicted phases of these elements, in the same method. Most of those were relaxed by a learned potential and then loosely by DFT, which in a few left the potential's cell as it was.", "In our tests the cohesive energies of 22 transition metals missed by 0.4 eV per atom on average, and a compound carries its elements' errors in proportion.", "In our tests the cohesive energies of Th to Cm missed by up to 1 eV per atom.", "The states at the Fermi level are averaged over about 0.1 eV.", "Our list of phases has no other structure of this formula, so none was compared.", "Few compounds of Pa have been made, so a missing competing phase is likelier than usual.", "r²SCAN puts the magnetic metals Cr, Fe and Co too low in energy beside many of their compounds, so one that has been made can seem unstable, most of all where that element is among its competing phases. In our tests, the formation energies of CoSb, Co₂P, Zr₂Co, HfCo₂, FeGe, FeSi and Cr₃Si lay about 0.1 to 0.2 eV per atom above measured ones, but those of Pt's alloys with Cr or Fe (CrPt₃, FePt, FePt₃ and Fe₃Pt) lay about as far below.", "A partly filled 5f shell has several states in r²SCAN, and a calculation can end in one that is up to 0.1 eV per atom above the lowest, with another gap and another ranking of the magnetic orders. In our tests, r²SCAN's volumes for metals with moments on uranium, plutonium or americium ran from 6% too small to 15% too large.", "Protactinium has no stable isotope, so this crystal is radioactive.", "DFT can miss strong correlation in the 5f bands of protactinium, so the real states at the Fermi level may be quite different.", "r²SCAN can give a metal moments that are too large, or that the real one lacks, and can choose the wrong order."], "caution": "Some of these results are doubtful; see the notes after them.", "structure": {"cell": {"a": 3.935, "c": 3.861}, "sites": [["Pa", "1a", 0, 0, 0], ["Co", "2e", 0, 0.5, 0.5], ["Ir", "1c", 0.5, 0.5, 0]], "relaxed_in": "r²SCAN", "before_relaxation": {"source": "a calculated one from the Open Quantum Materials Database", "space_group": "P4/mmm", "cell": {"a": 3.958, "c": 3.826}, "sites": [["Pa", "1a", 0, 0, 0], ["Co", "2e", 0, 0.5, 0.5], ["Ir", "1c", 0.5, 0.5, 0]]}}, "values": {"formation_energy_eV_per_atom": -0.407, "energy_above_hull_meV_per_atom": 77, "cohesive_energy_eV_per_atom": 6.15, "band_gap_eV": 0.0, "states_at_fermi_level_per_eV_per_atom": 0.53, "unenhanced_sommerfeld_coefficient_mJ_per_K2_per_mol_of_atoms": 1.24, "density_g_per_cm3": 15.03, "volume_Å3_per_atom": 14.95, "magnetic_order": "ferromagnetic", "kind_of_order_is_decided_in_this_method": true, "net_moment_μB_per_formula_unit": 1.52, "formation_energy_with_spin_orbit_eV_per_atom": -0.439, "band_gap_with_spin_orbit_eV": 0.0, "states_at_fermi_level_with_spin_orbit_per_eV_per_atom": 0.54, "dimensions_of_bonding": 3, "is_polar": false, "nearest_neighbours_Å": {"Co–Ir": 2.76, "Pa–Co": 2.76}, "neighbours": {"Pa": "8 Co at 2.76 Å and 4 Ir at 2.78 Å [cuboctahedron]", "Co": "4 Pa at 2.76 Å, 4 Ir at 2.76 Å and 4 Co at 2.78 Å [cuboctahedron]", "Ir": "8 Co at 2.76 Å and 4 Pa at 2.78 Å [cuboctahedron]"}, "shortest_distances_of_other_pairs_Å": {"Pa–Pa": 3.86, "Ir–Ir": 3.86}, "lowest_mixture_of_other_formulas": [{"formula": "PaIr", "space_group": "Cmcm", "share_of_atoms": 0.5, "formation_energy_eV_per_atom": -0.969, "structure_is_by_analogy": true}, {"formula": "Co", "share_of_atoms": 0.5}], "energy_above_that_mixture_meV_per_atom": 77}, "notes_on_the_results": {"notes": ["The formation energy is relative to tetragonal Pa, ferromagnetic fcc Co (lower in r²SCAN than its usual form) and fcc Ir.", "The moments on protactinium are the spins alone, without the orbital moment, which opposes the spin and is usually as large or larger. The real moments on protactinium, and their order, may be quite different, and in many such metals they vanish."]}, "run_times": {"relaxation_and_ground_state": ["The learned potential PET-OMat, first guess at the structure, which DFT may not use (4 atoms): 11 s on 4 vCPUs (AMD EPYC).", "r²SCAN single point (4 atoms, 150 k-points, spin-polarised): 9 s on 4 vCPUs (Intel Xeon).", "r²SCAN relaxation (4 atoms, 600 k-points, spin-polarised, 5 steps): 18 s on 4 vCPUs (Intel Xeon).", "r²SCAN relaxation, 2 runs (spin-polarised, 5 steps): 11 s (8 atoms, 300 k-points) and 46 s (4 atoms, 3,528 k-points) on 16 vCPUs (Intel Xeon).", "r²SCAN single point, 12 runs: from 6 s (4 atoms, 588 k-points, light settings) to 45 s (8 atoms, 810 k-points, spin-polarised) on 4 vCPUs (Intel Xeon), summing to 4.0 min.", "r²SCAN single point with band energies (4 atoms, 3,528 k-points, bands at 326 k-points, spin-polarised): 18 s on 16 vCPUs (Intel Xeon).", "r²SCAN single point with density of states (4 atoms, 2,304 k-points, spin-polarised): 35 s on 4 vCPUs (Intel Xeon).", "r²SCAN+SOC single point with density of states (4 atoms, 2,304 k-points): 46 s on 16 vCPUs (Intel Xeon).", "Together these used 53 vCPU-minutes."]}}